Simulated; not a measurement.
{"formula": "Ba9Bi3N2", "space_group": "P-3m1", "property": "a calculation that gave no result", "of": {"calculation": "magnetocrystalline anisotropy", "settings": {"functional": "r2SCAN", "self-consistent": false}}, "method": {"name": "magnetocrystalline anisotropy, for the crystal as relaxed in r²SCAN+rVV10", "program": "dft"}, "notes": ["The remaining notes are on the crystal's structure and ground state.", "r²SCAN+rVV10 can give a metal moments that are too large, or that the real one lacks, and can choose the wrong order."], "structure": {"cell": {"a": 7.779, "c": 9.558}, "sites": [["Ba", "3e", 0.5, 0, 0], ["Ba", "6i", 0.1722, 0.8278, 0.3241], ["Bi", "1a", 0, 0, 0], ["Bi", "2d", "1/3", "2/3", 0.6662], ["N", "2d", "1/3", "2/3", 0.181]], "relaxed_in": "r²SCAN+rVV10", "starting_structure": "a calculated one from the Alexandria database"}, "ground_state": {"method": "r²SCAN+rVV10", "program": "dft", "energy_above_hull_meV_per_atom": 57, "magnetic_order": "ferromagnetic"}, "notes_on_the_results": {"notes": ["The anisotropy is not settled, since the spins' response to spin–orbit coupling could not be solved."]}, "run_times": {"this_calculation": ["r²SCAN single point with force-theorem magnetic anisotropy, stopped by an error (14 atoms, 100 k-points, spin-polarised): 65 s on 16 vCPUs (AMD EPYC)."]}}